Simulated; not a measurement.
{"formula": "Ca2SnBi5", "space_group": "Cmmm", "property": "Mössbauer parameters", "of": {"nucleus": "119Sn"}, "method": {"name": "r²SCAN+rVV10", "program": "dft", "known_error": "In our tests its isomer shifts missed 27 measured ones by 0.12 mm/s on average, and its splittings were typically a quarter off, and too large for tin(II)."}, "notes": ["The parameters are for atoms at rest. Velocities are for the γ ray of 23.87 keV. The splitting has the sign of eQVzz, for the excited level's tabulated quadrupole moment Q of −132 mb (Stone, IAEA, INDC(NDS)-0833, 2021).", "The isomer shift is against CaSnO₃ or SnO₂, from the density at the nucleus by a straight line that is fitted to the measured shifts of 27 sites. How well it ranks similar crystals hasn't been tested.", "Spin–orbit coupling is left out, which can move the gradients at and beside Sn and Bi. In our tests it moved some heavy elements' by next to nothing, and Bi's in Bi₂Se₃ by over half."], "values": {"sites": {"Sn": {"isomer_shift_mm_per_s": 2.8, "quadrupole_splitting_mm_per_s": -0.82, "Vzz_1e21_V_per_m2": 9.88, "asymmetry": 0.04, "Vzz_axis": "along b"}}}, "structure": {"cell": {"a": 9.89, "b": 9.683, "c": 4.942}, "sites": [["Ca", "4g", 0.245, 0, 0], ["Sn", "2c", 0.5, 0, 0.5], ["Bi", "2d", 0, 0, 0.5], ["Bi", "4f", 0.25, 0.25, 0.5], ["Bi", "4i", 0, 0.2586, 0]], "relaxed_in": "r²SCAN+rVV10", "starting_structure": "a calculated one from the Alexandria database"}, "ground_state": {"method": "r²SCAN+rVV10", "program": "dft", "energy_above_hull_meV_per_atom": 70, "magnetic_order": "none"}, "notes_on_the_results": {"notes": ["By Löwdin's projections, Sn's valence shell holds 1.71 s and 2.53 p electrons, of which the p orbital along the axis of Vzz holds 0.74 electrons, and the two across it 0.89 each on average. These counts move charge from anions to cations, so they compare only between sites with like neighbours, and to about 0.03 electron. In our tests an imbalance of under 0.2 electron followed the gradient poorly. In a few test crystals an s electron was worth about +3.6 mm/s of shift, and a p electron −0.4."]}, "run_times": {"this_property": ["r²SCAN+rVV10 single point with electric field gradients, 2 runs (8 atoms): 15 s (800 k-points) and 28 s (1,728 k-points) on 16 vCPUs (AMD EPYC).", "r²SCAN+rVV10 single point (8 atoms, 360 k-points): 35 s on 4 vCPUs (AMD EPYC).", "Together these used 14 vCPU-minutes."]}}